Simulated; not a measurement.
{"formula": "SrCu2O3", "space_group": "Cmmm", "property": "effective masses", "method": {"name": "r²SCAN without spin–orbit coupling or phonons, as the bare bands' conductivity masses, averaged over each edge's carriers at 300 K", "program": "The DFT code and BoltzTraP2 26.3.1", "known_error": "We have no test on magnets or on bands as narrow as its electrons', whose masses depend strongly on the functional, and whose real carriers often hop as small polarons."}, "notes": ["A carrier's mass is the harmonic mean over directions.", "The distance to the next band is the least at one k-point, among the states within 0.1 eV of the edge.", "The moments are held in their order, which a real crystal may have lost at 300 K. Another order, even of nearly the same energy, can halve or double a heavy mass.", "Values are capped at 50 mₑ. A heavier mass is only rough, and the interpolation's noise can make it far too light.", "The magnetic cell is 4 times as large as the crystal's primitive cell. That folds the bands, so the next band can be the same one, brought from another wavevector.", "The remaining notes are on the crystal's structure and ground state.", "The measured crystal that matches it was made under high pressure, and may be only metastable at normal pressure.", "r²SCAN can choose the wrong magnetic order, or give one to a crystal that really has none."], "caution": "Some of these results are doubtful; see the notes after them.", "values": {"electron_mass_mₑ": 3.0, "electron_masses_by_direction_mₑ": {"along b": 1.8, "along a": 2.6, "along c": 27}, "electron_density_of_states_mass_mₑ": 12, "effective_density_of_conduction_states_at_300_K_per_cm3": 1e+21, "distance_to_the_next_conduction_band_of_its_spin_eV": 0.0, "hole_mass_mₑ": 1.2, "hole_masses_by_direction_mₑ": {"along a": 0.43, "along b": 4.8, "along c": "over 50"}, "hole_density_of_states_mass_mₑ": 7.5, "effective_density_of_valence_states_at_300_K_per_cm3": 5.1e+20, "distance_to_the_next_valence_band_of_its_spin_eV": 0.0}, "structure": {"cell": {"a": 3.92, "b": 11.526, "c": 3.504}, "sites": [["Sr", "2a", 0, 0, 0], ["Cu", "4j", 0, 0.3347, 0.5], ["O", "2c", 0.5, 0, 0.5], ["O", "4j", 0, 0.1703, 0.5]], "relaxed_in": "r²SCAN", "starting_structure": "a calculated one from the Materials Project"}, "ground_state": {"method": "r²SCAN", "program": "dft", "energy_above_hull_meV_per_atom": 8, "magnetic_order": "antiferromagnetic"}, "notes_on_the_results": {"notes": ["Holes: 0.43 mₑ along a, 4.78 along b and 70 along c, with a harmonic mean of 1.19. Their density-of-states mass, with all bands and valleys, is 7.48 mₑ. At the edge's own wavevector, the next band of its spin lies 0.15 eV lower. Among the states within 0.1 eV of the edge, that vertical distance falls to zero.", "The gap of these bands, 1.10 eV, is well under HSE06's, 3.18, but HSE06 can overstate the gaps of such compounds, so either may be the nearer.", "The remaining notes are on the crystal's structure and ground state.", "The crystal's relaxation began in space group Pmmn with 12 atoms in the primitive cell, and ended within 0.03 Å of the higher symmetry of space group Cmmm.", "Without a U, the gap in r²SCAN of a compound with moments on an open d shell can be several times too narrow."]}, "run_times": {"this_property": ["r²SCAN single point with band energies, 7 runs (24 atoms, 112 k-points, spin-polarised): from 35 s (bands at 2 k-points) to 3.8 min (bands at 320 k-points) on 16 vCPUs, summing to 14 min.", "BoltzTraP2, band interpolation and Boltzmann transport (24 atoms, 16 bands, 739 irreducible k-points): 21 s on 4 vCPUs (AMD EPYC).", "Together these used 3.8 vCPU-hours."]}}